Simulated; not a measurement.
{"title": "Diffusion of Sc through OsAl, by Al vacancies", "series": ["Guests in OsAl, on the Al site", "Sc in intermetallic compounds, on a host atom's site"], "method": "Plane-wave PAW DFT in our DFT code, in a neutral periodic cell of the ideal crystal, of fixed size, at 0 K, with no zero-point energy or spin–orbit coupling. The learned potentials PET-MAD-S 1.6 and PET-OMat-S 1.0 proposed starting structures, and give none of the values. r²SCAN relaxed them with quicker settings: a 2×2×2 k-mesh, a smearing of 0.2 eV, coarser grids, larger cores for a host's late metals, and plane waves that fade out around 390 eV. r²SCAN's energies are single points at those structures, on a 5×5×5 mesh (interpolated from a coarser one) with that cutoff at 570 eV and a search for lower electronic and magnetic states, and are extrapolated from a smearing of 0.1 eV to none. PBEsol, RPBE and optB86b-vdW gave single points on the coarse mesh, with spin only where r²SCAN has moments and with those structures stretched to each one's own lattice, and take r²SCAN's correction for the mesh.", "search": "As the barrier was high, each potential led a search of its own. In the one that is kept, the potential found 9 forms and tried 61 paths between them. Over both, r²SCAN made 29 relaxations, screened the saddles that could matter by single points, and made 7 climbing-image elastic bands, from bent starts. No saddle's vibrations were calculated. The search allows one vacancy, within 5.4 Å of the guest, and at most one host atom on a wrong site, so it leaves out clusters of vacancies. This is diffusion through the perfect lattice, while in a real film grain boundaries are often much faster.", "definitions": "The migration barrier is the highest saddle of the lowest path found on which the guest can travel without end, over the defect's lowest form. The pair has to travel as a whole, so the vacancy must also get round the guest, or leave it and come back. A binding energy is positive where the two attract. The activation energies are the highest saddle over the lone guest on its site, with and without the cost of making the vacancy, and hold at low temperature while few guests are paired. But where a vacancy costs less than the binding energy, most guests on these sites are paired in equilibrium, so the one with equilibrium vacancies counts from the pair, and equals the migration barrier. Clusters aren't allowed for. A guest that prefers another sort of site has to pay that difference too. A removed host atom goes to a reservoir at either of two limits. Each is where the host meets that pure element (hexagonal close-packed Os; face-centred cubic Al) or, if that comes first, where the other element's vacancies cost nothing. Each method has its own limits, which are named as in r²SCAN. These are outer bounds, which ignore antisites, the host's other compounds and any that the guest would form. A relaxation volume is by how much the defect would swell a free crystal, and directions are on the conventional cell's three axes.", "known_errors": "Against measurements, the main method's activation energies with equilibrium vacancies, taken at a pure element's chemical potential or midway between the two and not at these records' narrower limits, were 51% off on average (2.25 eV, and at worst 101% too high, for Mo in MoSi₂) for 10 cases in TiC, ZrC, NbC, NiAl, MoSi₂, TiSi₂, CoSi₂ and TiN, and 9 were too high. That misses our mark for the values. The other functionals erred alike. The cell's size and the search's limits explain a part. The rest, which wasn't tested, is probably that real samples are off stoichiometry, and diffuse by clusters of defects or along boundaries. So diffusion in a real film may be many decades faster. The barrier wasn't checked apart from the other terms. In tests, a final mesh 1.6 times as dense moved 9 barriers by 0.01 eV on average (0.4% of their size, and 0.03 eV at most), and 21 vacancies' formation energies by 0.03 eV on average (1.4% of their size, and 0.13 eV at most). Cells of twice the size moved 14 barriers by 0.09 eV on average (3.0% of their size, and 0.39 eV at most), and 12 vacancies' formation energies by 0.07 eV on average (2.3% of their size, and 0.29 eV at most). VASP in our DFT code's place moved 7 barriers by 0.01 eV on average (0.3% of their size, and 0.02 eV at most), and 4 vacancies' formation energies by 0.01 eV on average (0.3% of their size, and 0.02 eV at most). The search can miss a lower path or form. Of 53 routes that a test searched again, twice as hard and with other potentials, 4 ended with a saddle or a resting form over 0.1 eV lower, and 2 with one that much higher, by up to 23% of the barrier. Binding energies are less sure in proportion. The denser mesh moved 7 of them by 0.03 eV on average (9% of their size, and 0.06 eV at most), and the larger cells moved 10 by 0.04 eV (10%, and 0.14 eV at most).", "doubts": ["Some of these results are doubtful; see the notes after them."], "host": {"name": "OsAl", "structure": "CsCl type", "space_group": "Pm-3m (221)", "r²SCAN lattice constants, Å": [2.998, 2.998, 2.998], "r²SCAN bulk modulus, GPa": 253, "supercell": "108 sites, at least 12.72 Å from their images", "formation energy, eV per atom": {"r²SCAN": -0.44, "PBEsol": -0.35, "RPBE": -0.36, "optB86b-vdW": -0.37}, "r²SCAN mean Bader charges, e": {"Os": -2.29, "Al": 2.29}, "r²SCAN chemical potentials, in eV from the pure elements'": {"Os-rich": {"Os": 0.0, "Al": -0.89}, "Al-rich": {"Os": -0.89, "Al": 0.0}}}, "values": {"migration barrier, eV": {"r²SCAN": 4.21, "PBEsol": 4.04, "RPBE": 3.75, "optB86b-vdW": 3.74}, "vacancy's formation energy, eV": {"against pure Al": {"r²SCAN": 3.09, "PBEsol": 3.01, "RPBE": 2.78, "optB86b-vdW": 2.98}, "Os-rich": {"r²SCAN": 2.2, "PBEsol": 2.31, "RPBE": 2.06, "optB86b-vdW": 2.25}, "Al-rich": {"r²SCAN": 3.09, "PBEsol": 3.01, "RPBE": 2.78, "optB86b-vdW": 2.98}}, "activation energy with equilibrium vacancies, eV": {"Os-rich": {"r²SCAN": 6.19, "PBEsol": 6.13, "RPBE": 5.59, "optB86b-vdW": 5.81}, "Al-rich": {"r²SCAN": 7.08, "PBEsol": 6.84, "RPBE": 6.32, "optB86b-vdW": 6.54}}, "the lone vacancy": "It rebuilds itself, which gains 1.41 eV in r²SCAN with the quicker settings. Empty or shared site: Os. An atom of Os stands on a site of Al.", "binding energy of the lowest pair, eV": {"r²SCAN": 0.22, "PBEsol": 0.22, "RPBE": 0.22, "optB86b-vdW": 0.18}, "activation energy at a fixed concentration of vacancies, eV": {"r²SCAN": 3.99, "PBEsol": 3.82, "RPBE": 3.54, "optB86b-vdW": 3.56}, "the path's highest hop that moves the guest": {"in which": "the guest moves 2.84 Å", "its top over the lowest pair, eV": {"r²SCAN": 4.04, "PBEsol": 3.89, "RPBE": 3.62, "optB86b-vdW": 3.7}}, "directions": "That barrier is for travel in all three dimensions.", "agreement": "r²SCAN, PBEsol, RPBE and optB86b-vdW put the migration barrier from 3.74 to 4.21 eV, a spread of 11% of r²SCAN's value."}, "rates": {"about": "Each is log₁₀ of a rate in s⁻¹, as ν exp(−E/kT) with that functional's energy. ν is 7 THz, the frequency in a sine-shaped well of the limiting hop's r²SCAN height, length and mass. That leaves out the entropy and the number of equivalent hops, which can add two or more decades, and an error of 0.1 eV is 0.75 decades at 400 °C.", "one pair's passages over the highest saddle": {"100 °C": {"r²SCAN": -44.0, "PBEsol": -41.7, "RPBE": -37.8, "optB86b-vdW": -37.7}, "400 °C": {"r²SCAN": -18.7, "PBEsol": -17.4, "RPBE": -15.3, "optB86b-vdW": -15.2}, "800 °C": {"r²SCAN": -6.9, "PBEsol": -6.1, "RPBE": -4.8, "optB86b-vdW": -4.7}}}, "the lowest form, in r²SCAN": {"form": "The guest is on a site of Al, 0.13 Å from its centre. Empty or shared site: Os (2.5 Å from the guest). An atom of Os (3.9 Å from the guest) stands on a site of Al.", "guest's nearest atoms' distances, Å": {"Os": [2.67, 2.67, 2.68, 2.68, 2.69, 2.69, 2.77], "Al": [2.92, 2.94, 2.95, 3.05, 3.05, 3.08]}, "guest's Bader charge, e": 1.54, "guest's Bader volume, Å³": 9.2, "guest's moment, μB": 0.0, "relaxation volume, Å³": 4.8, "atoms around the guest (x y z from it, Å)": "Os 1.66 1.47 1.49; Os -1.49 1.47 -1.66; Os 1.59 1.45 -1.59; Os -1.50 -1.64 1.50; Os 1.58 -1.61 1.47; Os -1.47 -1.61 -1.58; Os 1.59 -1.60 -1.59; Al 0.07 2.92 -0.07; Al 0.10 -0.09 2.94; Al -2.94 -0.10 -0.09; Al 3.04 -0.10 -0.07; Al 0.08 -0.10 -3.05; Al 0.09 -3.08 -0.08"}, "the highest saddle, in r²SCAN": {"on a hop in which": "an atom of Al moves 3.17 Å", "that atom's nearest atoms' distances, Å": {"Os": [2.35, 2.35, 2.36, 2.36]}, "guest's nearest atoms' distances, Å": {"Os": [2.67, 2.67, 2.69, 2.69, 2.71, 2.71, 2.71, 2.71], "Al": [2.97, 2.98, 3.02, 3.03, 3.03, 3.29]}, "guest's Bader charge, e": 1.53, "guest's Bader volume, Å³": 8.7, "guest's moment, μB": 0.0, "relaxation volume, Å³": 7.5, "atoms around the guest (x y z from it, Å)": "Os 1.60 1.52 -1.50; Os 1.60 -1.52 -1.50; Os -1.57 -1.57 1.52; Os -1.57 1.57 1.52; Os 1.33 1.75 1.58; Os -1.59 -1.52 -1.58; Os 1.33 -1.75 1.58; Os -1.59 1.52 -1.58; Al -0.10 0.00 2.97; Al 0.01 0.00 -2.98; Al -3.02 0.00 0.00; Al -0.09 -3.03 -0.10; Al -0.10 3.03 -0.10; Al 2.91 0.00 1.54"}, "path": {"about": "Energies here are r²SCAN's with the quicker settings, over form A, which is the lowest with the final ones. These hops can be repeated without end, and each round advances the guest by 2.12 Å along [1 0 1] on average.", "forms": {"A": {"energy, eV": 0.0, "form": "The guest is on a site of Al, 0.13 Å from its centre. Empty or shared site: Os (2.5 Å from the guest). An atom of Os (3.9 Å from the guest) stands on a site of Al."}, "B": {"energy, eV": 1.53, "form": "The guest is on a site of Al, 0.05 Å from its centre. Empty site: Al (4.2 Å from the guest)."}, "C": {"energy, eV": 1.77, "form": "The guest is on a site of Al, 0.08 Å from its centre. Empty site: Al (2.9 Å from the guest)."}}, "hops": [{"from": "A", "to": "B", "in which": "an atom of Os moves 2.11 Å", "top, eV": 2.0}, {"from": "B", "to": "C", "in which": "an atom of Al moves 3.17 Å", "top, eV": 4.27}, {"from": "C", "to": "C", "in which": "the guest moves 2.84 Å", "top, eV": 4.16}, {"from": "C", "to": "B", "in which": "an atom of Al moves 3.17 Å", "top, eV": 4.27}, {"from": "B", "to": "A", "in which": "an atom of Os moves 2.11 Å", "top, eV": 2.0}]}, "notes_on_the_results": {"doubts": ["A host atom's hop limits the path, and atoms can take wrong sites well under its top. Cycles with two host atoms on wrong sites weren't tried, so the barrier is an upper bound."]}, "run_times": ["r²SCAN relaxation of the perfect supercell, in our DFT code (108 atoms): 31 s on 16 vCPUs (AMD EPYC).", "r²SCAN single points at the full cutoff, on the fine mesh with a search for lower electronic states, and on the coarse mesh, in our DFT code, 7 runs (107 to 108 atoms): 37 to 63 s each on one H100.", "single points in PBEsol, RPBE, optB86b-vdW, in our DFT code, 4 runs (107 to 108 atoms): 10 to 26 s each on one H100.", "relaxations of a reference crystal or molecule in each functional, in our DFT code, 8 runs (1 to 2 atoms): 6 to 34 s each on 8 vCPUs (AMD EPYC).", "a search for forms and paths with the learned potential PET-MAD-S 1.6, which only proposes structures (107 atoms): 877 s on 8 vCPUs (Intel Xeon).", "a stretch of the search for the lowest path, which is many r²SCAN relaxations and elastic bands, in our DFT code, 2 runs (107 atoms): 110 to 136 s each on one H100.", "a search for forms and paths with the learned potential PET-OMat-S 1.0, which only proposes structures (107 atoms): 712 s on 8 vCPUs (AMD EPYC).", "a search for single sites' forms with the learned potential PET-MAD-S 1.6, which only proposes structures, 2 runs (107 to 108 atoms): 51 to 162 s each on 4 vCPUs (Intel Xeon).", "r²SCAN relaxations of one site, in our DFT code, 2 runs (107 to 108 atoms): 57 to 82 s each on 8 vCPUs (AMD EPYC, AMD EPYC 9755)."]}